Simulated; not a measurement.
{"formula": "CoTiV4O12", "space_group": "C2", "property": "Bader charges", "method": {"name": "r²SCAN+U (U = 2.3 eV on Co, 1.4 eV on Ti and 1 eV on V), with Bader's analysis of the density", "program": "our DFT code", "known_error": "In our tests on over 100 crystals, our DFT code's and VASP's mean charges of an element differed by 0.01 e in the median, and by about 0.3 e at most, in perchlorates, where our DFT code's match a calculation with all the electrons."}, "notes": ["Sites are numbered by element in the order of the structure's list, and are given only where an element's atoms differ by 0.05 e or more.", "A Bader charge is not an oxidation state: in a salt it's usually smaller, and in an alloy it also counts how the atoms share the space.", "Our own script averages the atoms' charges, and gives any maximum of the density on a bond between two like atoms of a non-metal or metalloid to those atoms.", "The remaining notes are on the crystal's structure and ground state.", "In our tests on oxides, the gap in r²SCAN with a U missed measured ones by 0.5 eV on average, and was about as often too wide as too narrow.", "r²SCAN+U can choose the wrong magnetic order, or give one to a crystal that really has none."], "caution": "The crystal's structure or ground state is in some doubt; see the notes after the results.", "structure": {"cell": {"a": 10.45, "b": 8.943, "c": 5.51, "beta": 109.31}, "sites": [["Co", "2a", 0, -0.0037, 0], ["Ti", "2b", 0, 0.1627, 0.5], ["V", "4c", 0.2137, 0.6853, 0.0438], ["V", "4c", 0.2193, 0.4776, 0.5703], ["O", "4c", 0.1023, 0.019, 0.3913], ["O", "4c", 0.1117, 0.1629, 0.869], ["O", "4c", 0.1284, 0.3209, 0.4683], ["O", "4c", 0.1471, 0.6183, 0.7357], ["O", "4c", 0.16, 0.5848, 0.25], ["O", "4c", 0.177, 0.8722, 0.0672]], "relaxed_in": "r²SCAN+U (U = 2.3 eV on Co, 1.4 eV on Ti and 1 eV on V)", "starting_structure": "a calculated one from the Alexandria database"}, "values": {"mean_charges_e": {"Co": 1.47, "Ti": 2.43, "V": 2.26, "O": -1.08}, "charges_of_unlike_sites_e": {"V1": 2.31, "V2": 2.21, "O1": -1.16, "O2": -1.11, "O3": -1.04, "O4": -1.02, "O5": -1.01, "O6": -1.12}, "mean_basin_volumes_Å3": {"Co": 10.1, "Ti": 6.8, "V": 7.7, "O": 15.8}}, "ground_state": {"method": "r²SCAN+U", "program": "our DFT code", "energy_above_hull_meV_per_atom": 59, "magnetic_order": "ferrimagnetic", "kind_of_order_is_decided_in_this_method": false}, "notes_on_the_results": {"notes": ["The basins leave out 3% of the cell, where the density is under 0.001 electrons per bohr³.", "The remaining notes are on the crystal's structure and ground state.", "The magnetic order is undecided, since the lowest states are too close to rank with confidence."]}, "run_times": {"this_property": ["Our DFT code, r²SCAN+U single point with Bader charges (18 atoms, 168 k-points, spin-polarised): 63 s on 16 vCPUs (AMD EPYC)."]}}